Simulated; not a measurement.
{"formula": "C10H14Cl2F5N3Ti", "space_group": "C2/c", "property": "band gap", "method": {"name": "HSE06, without phonons or spin–orbit coupling, but for the values that name the coupling", "program": "dft", "known_error": ""}, "notes": ["Coordinates of k are in the reciprocal axes of the conventional cell."], "structure": {"cell": {"a": 15.203, "b": 15.32, "c": 6.617, "beta": 109.07}, "sites": [["N", "4e", 0, 0.1847, 0.25], ["N", "8f", 0.1109, 0.3265, 0.1144], ["H", "8f", 0.063, 0.4538, 0.0153], ["H", "8f", 0.0845, 0.3051, 0.9602], ["H", "8f", 0.1531, 0.447, 0.267], ["H", "8f", 0.1795, 0.4335, 0.0265], ["H", "8f", 0.1872, 0.2104, 0.2141], ["H", "8f", 0.2282, 0.302, 0.3812], ["H", "8f", 0.2494, 0.2952, 0.1345], ["Ti", "4e", 0, 0.2967, 0.25], ["C", "4e", 0, 0.0968, 0.25], ["C", "4e", 0, 0.9113, 0.25], ["C", "8f", 0.0789, 0.0428, 0.8664], ["C", "8f", 0.0785, 0.0475, 0.3658], ["C", "8f", 0.1276, 0.4212, 0.1048], ["C", "8f", 0.1995, 0.2803, 0.2166], ["Cl", "8f", 0.0999, 0.3476, 0.5777], ["F", "4e", 0, 0.8242, 0.25], ["F", "8f", 0.1549, 0.0861, 0.9828], ["F", "8f", 0.1555, 0.0889, 0.4838]], "relaxed_in": "r²SCAN+rVV10", "starting_structure": "a measured one from the Crystallography Open Database"}, "values": {"band_gap_eV": 3.26, "gap_type": "direct", "valence_top_at": "zone-boundary point k = (0, 1, 0)", "conduction_bottom_at": "zone-boundary point k = (0, 1, 0)", "least_direct_gap_eV": 3.26, "band_gap_with_spin_orbit_eV": 3.26}, "ground_state": {"method": "r²SCAN+rVV10", "program": "dft", "energy_above_hull_meV_per_atom": 392, "band_gap_eV": 2.17, "magnetic_order": "none"}, "notes_on_the_results": {"notes": ["The conduction bands are as low at Γ, to within 0.01 eV.", "Spin–orbit coupling doesn't change the gap in r²SCAN on this structure, and so is taken not to change HSE06's.", "The remaining notes are on the crystal's structure and ground state.", "Its volume ends 6% smaller than in the measured structure from which it began. The calculation leaves out thermal and zero-point expansion."]}, "run_times": {"this_property": ["HSE06 single point with band energies (70 atoms, 18 k-points, bands at 4 k-points): 84 s on 32 vCPUs (Intel Xeon).", "r²SCAN single point, 2 runs (70 atoms): 13 s (18 k-points) and 33 s (75 k-points) on 16 vCPUs (Intel Xeon).", "r²SCAN single point with band energies, 2 runs (70 atoms, 18 k-points): 18 s (bands at 40 k-points) and 22 s (bands at 10 k-points) on 16 vCPUs (Intel Xeon).", "r²SCAN+SOC single point with band energies (70 atoms, 18 k-points, with a search for the band edges over many further k-points): 78 s on 16 vCPUs (Intel Xeon).", "Together these used 89 vCPU-minutes.", "Of these, the runs added for a study of the band edges with spin–orbit coupling (methods run: r²SCAN, r²SCAN+SOC) used 44 vCPU-minutes.", "A calculation may also rest on runs that weren't added for it."]}}